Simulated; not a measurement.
{"formula": "SrLuCuS3", "space_group": "Cmcm", "property": "point defect", "of": {"defect": "Mg on Lu's site"}, "method": {"name": "r²SCAN supercell at one k-point, searched from several starting structures in PBEsol, corrected for its size, and set against HSE06's band edges", "program": "VASP 6.6.1, with our DFT code for the band edges and the permittivity, and pydefect 0.10.1 for the correction", "known_error": "Twenty-four acceptors' levels were 0.26 eV from measured ones on average, and mostly too deep; formation energies were 0.5 eV off for Schottky and Frenkel pairs, nearly all in halides, and a like calculation of neutral oxygen vacancies was 0.8 eV off."}, "notes": ["Charges from +1 to −1 were calculated, in a supercell of 60 atoms whose images lie 10.0 Å apart. There, at one mean-value k-point, away from Γ, VASP relaxed eight defect structures with PBEsol, and then, with r²SCAN, the best at each charge that the defect held. A relaxation stops, often at its first step in the second functional, once it is predicted to gain under 4 meV more in the first or 8 meV in the second, and that gain is counted. One that runs out of steps may have up to 50 meV left. The size correction (after Kumagai and Oba) uses a static permittivity of 11.7 to 17.7 by axis.", "Only the nearest neighbours are listed, so longer bonds may be left out.", "The remaining notes are on the crystal's structure and ground state.", "r²SCAN puts Cu's and Ag's filled d levels too high, so such a compound's gap is typically 0.6 to 1.1 eV too narrow, and can close."], "values": {"host_band_gap_eV": 2.27, "stable_charges": [0, -1], "transition_levels": [{"charges": "0/-1", "above_valence_band_eV": 0.05, "below_conduction_band_eV": 2.22, "kind": "shallow acceptor"}], "formation_energy_with_fermi_level_at_valence_band_top_eV": {"0": 1.1, "-1": 1.15}, "formation_energy_with_fermi_level_in_mid_gap_eV": 0.02, "growth_for_these_energies": {"favours_the_defect": "most", "chemical_potentials_from_elements_at_0_K_eV": {"Mg": -2.98, "Lu": -5.66}, "in_equilibrium_with": ["solid SrS from the Materials Project", "solid CuS from the Materials Project", "solid MgS from the Materials Project"]}}, "structure": {"cell": {"a": 3.889, "b": 12.977, "c": 10.01}, "sites": [["Sr", "4c", 0, 0.2518, 0.25], ["Lu", "4a", 0, 0, 0], ["Cu", "4c", 0, 0.5283, 0.25], ["S", "4c", 0, 0.9256, 0.25], ["S", "8f", 0, 0.3653, 0.5648]], "relaxed_in": "r²SCAN", "starting_structure": "a measured one from the Crystallography Open Database"}, "ground_state": {"method": "r²SCAN", "program": "our DFT code", "energy_above_hull_meV_per_atom": 0, "magnetic_order": "none"}, "notes_on_the_results": {"notes": ["Aligned by the mean electrostatic potential, HSE06's valence-band top lies 0.62 eV below r²SCAN's, and its conduction-band bottom 0.09 eV above r²SCAN's, whose gap is 1.56 eV with the supercell's settings. Unless it is said below, a deep level stays put while those edges move, so its depth changes by that edge's shift.", "The level (0/−1) is shallow: no deeper state of its hole was found by a search that began in PBEsol, and a hydrogen-like model with a calculated band mass of 0.76 free-electron masses binds it by roughly 0.05 eV.", "At a charge of −1, it has 6 S at 2.63 to 2.67 Å and 4 Cu at 3.22 Å, where Lu had 6 S at 2.69 Å and 4 Cu at 3.19 Å.", "With the Fermi level less than 1.11 eV below the conduction-band bottom its energy is below zero, so it would form until it had pushed the Fermi level back.", "The remaining notes are on the crystal's structure and ground state.", "An estimate puts this formula's other structure higher. It rests on a stored DFT result in our DFT code's r²SCAN+rVV10, shifted by a fit to the scale of our DFT code's r²SCAN. Only the shift depends on a structure that a learned potential relaxed."]}, "run_times": {"this_property": ["Our DFT code, r²SCAN single point (12 atoms, 48 k-points): 11 s on 4 vCPUs (Intel Xeon).", "Our DFT code, HSE06 single point (12 atoms, 48 k-points): 44 s on 16 vCPUs (AMD EPYC).", "Our DFT code, r²SCAN single point with band energies (12 atoms, 96 k-points, bands at 4 k-points): 18 s on 4 vCPUs (Intel Xeon).", "Our DFT code, r²SCAN DFPT Γ-point phonons, permittivity and Born charges with their ground state (12 atoms, 81 k-points, further k-points of its own for the field's response): 51 s on 16 vCPUs (AMD EPYC).", "pydefect, finite-size charge corrections, 9 runs: 2 to 4 s each on 4 vCPUs (Intel Xeon), summing to 22 s.", "Its runs, timed or not, include those on the perfect crystal, and any on an element, but not those behind its hull of competing phases."]}}